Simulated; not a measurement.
{"formula": "Cd2Sn2SbP3", "space_group": "C2", "property": "point defect", "of": {"defect": "Sb on P's site", "site": ["P", "4c", 0.2505, 0.2739, 0.7393]}, "method": {"name": "HSE06 supercell at one k-point, with the atoms held where r²SCAN+rVV10 left them after a search in PBEsol, and corrected for its size", "program": "VASP 6.6.1, with our DFT code for the band gap and the permittivities, and pydefect 0.10.1 for the correction"}, "notes": ["Charges from +2 to −2 were calculated, in a supercell of 48 atoms whose images lie 11.3 Å apart. There, at one mean-value k-point, away from Γ, VASP relaxed 17 defect structures with PBEsol, and then, with r²SCAN+rVV10, the best at each charge that the defect held. A relaxation stops, often at its first step in the second functional, once it is predicted to gain under 4 meV more in the first or 8 meV in the second, and that gain is counted. One that runs out of steps may have up to 50 meV left. The size correction (after Kumagai and Oba) uses a static permittivity of 13.3 to 14.7 by axis, from our DFT code's perturbation theory with r²SCAN. That functional gives this crystal a direct gap of only 0.48 eV, so the permittivity is a rough one, from a coarse k-mesh that avoids the points of high symmetry. Of two sites it is on the one that is lowest at a charge of 0, by 0.20 eV in PBEsol. Its other charges were started only there, and on another site its levels may differ.", "An electron that might trap itself beside it wasn't sought. Only the nearest neighbours are listed, so longer bonds may be left out."], "caution": "The crystal's structure or ground state is in some doubt; see the notes after the results.", "values": {"host_band_gap_eV": 0.8, "stable_charges": [0], "transition_levels": []}, "structure": {"cell": {"a": 13.273, "b": 6.029, "c": 6.097, "beta": 116.65}, "sites": [["Cd", "4c", 0.1358, 0, 0.8632], ["Sn", "4c", 0.1286, 0.5332, 0.3909], ["Sb", "2a", 0, 0.2603, 0], ["P", "2b", 0, 0.7672, 0.5], ["P", "4c", 0.2505, 0.2739, 0.7393]], "relaxed_in": "r²SCAN+rVV10", "starting_structure": "a calculated one from the Open Quantum Materials Database"}, "ground_state": {"method": "r²SCAN+rVV10", "program": "our DFT code", "energy_above_hull_meV_per_atom": 25, "magnetic_order": "none"}, "notes_on_the_results": {"notes": ["VASP then ran HSE06 on one of the defect's structures and on the perfect cell, with the atoms held. Those are the states that were stable in r²SCAN or might become so, and the hybrid hasn't tested any other charge. The valence-band top is the perfect cell's highest level, moved by r²SCAN's step from its k-point to the true top, and the gap of 0.8 eV is HSE06's by our DFT code. These values leave out spin–orbit coupling, which narrows the ground state's gap by 0.05 eV.", "The defect is neutral at every Fermi level, with no level found in the gap. No positive state was found to be stable in the gap. No negative state was found to be stable in the gap.", "Counting from the valence-band top, the study from r²SCAN+rVV10's energies, in the same gap, has no level in the gap.", "At a charge of 0, it has 2 Sn at 2.77 Å and 2 Cd at 2.79 Å, where P had 2 Sn at 2.54 Å and 2 Cd at 2.59 Å.", "The remaining notes are on the crystal's structure and ground state.", "In r²SCAN+rVV10, a gap as narrow as this crystal's is often half the real one, or less."], "on_the_method": {"known_error": "This sort of defect wasn't checked systematically, but donors' levels deeper than 0.1 eV were 0.3 eV from measured ones on average, and anion vacancies' 0.5 eV."}}, "run_times": {"this_property": ["Our DFT code, r²SCAN single point, 2 runs (8 atoms): 21 s (50 k-points) and 29 s (200 k-points) on 4 vCPUs.", "Our DFT code, r²SCAN single point with band energies, 2 runs (8 atoms, 120 k-points): 11 s (bands at 5 k-points) and 71 s (bands at 180 k-points) on 4 vCPUs.", "Our DFT code, HSE06 single point with band energies (8 atoms, 75 k-points, bands at 1 k-point): 83 s on 16 vCPUs (AMD EPYC).", "Our DFT code, r²SCAN single point with band energies (8 atoms, 5×5×5 k-mesh, bands at 4 k-points): 10 s on 4 vCPUs (AMD EPYC 9R45).", "Our DFT code, r²SCAN DFPT permittivity and Born charges with their ground state (8 atoms, 48 k-points): 8.2 min on 4 vCPUs (Intel Xeon Platinum 8488C).", "Our DFT code, r²SCAN DFPT Γ-point phonons with their ground state (8 atoms, 48 k-points): 40 min on 4 vCPUs (Intel Xeon 6975P-C).", "pydefect, finite-size charge corrections, 14 runs: 2 s each on 4 vCPUs (AMD EPYC), summing to 28 s.", "Its runs, timed or not, include those on the perfect crystal, and the semilocal search for the defect's structures."]}}